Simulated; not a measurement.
{"formula": "BaSrZn2O2Se2", "space_group": "P3m1", "property": "band gap under pressure", "method": {"name": "r²SCAN, from cells of slightly less and more volume with the shape and atoms relaxed, at 0 K", "program": "dft", "known_error": "In our tests of r²SCAN on nine mostly stiff crystals without moments, the gap's dE/d ln V was on average 1.0 eV from the measured one and its dE/dP 7 meV per GPa, though a soft crystal's error per GPa can be many times that."}, "notes": ["The remaining notes are on the crystal's structure and ground state.", "The gap in r²SCAN is typically 20 to 30% too narrow, by our tests."], "structure": {"cell": {"a": 4.091, "c": 12.048}, "sites": [["Ba", "1a", 0, 0, 0], ["Sr", "1b", "1/3", "2/3", 0.4996], ["Zn", "1c", "2/3", "1/3", 0.2891], ["Zn", "1c", "2/3", "1/3", 0.7716], ["O", "1c", "2/3", "1/3", 0.4456], ["O", "1c", "2/3", "1/3", 0.9285], ["Se", "1a", 0, 0, 0.6974], ["Se", "1b", "1/3", "2/3", 0.2145]], "relaxed_in": "r²SCAN", "starting_structure": "a calculated one from the Open Quantum Materials Database"}, "values": {"gap_slope_with_pressure_meV_per_GPa": 66.8, "gap_slope_with_log_volume_eV": -3.88, "least_direct_gap_slope_with_log_volume_eV": -3.88, "hydrostatic_bulk_modulus_GPa": 58.1}, "ground_state": {"method": "r²SCAN", "program": "dft", "energy_above_hull_meV_per_atom": 24, "band_gap_eV": 2.59, "magnetic_order": "none"}, "notes_on_the_results": {"notes": ["With 2% less and more volume (steps of 0.02 in ln V), and the shape and atoms relaxed, the pressure changes by +1.22 and −1.11 GPa, which is a bulk modulus of 58.1 GPa. Each 1% of volume changes a by 0.28% and c by 0.45%.", "The r²SCAN gap changes by +78 meV when squeezed and by −77 meV when stretched, so dE/d ln V is −3.88 eV and dE/dP is 66.8 meV per GPa.", "The gap stays direct, so the least direct gap has nearly the same slope."]}, "run_times": {"this_property": ["r²SCAN relaxation in a fixed cell, 5 runs (8 atoms, 225 k-points): from 23 s (2 steps) to 42 s (5 steps) on 4 vCPUs (AMD EPYC), summing to 2.7 min.", "r²SCAN single point with band energies, 3 runs (8 atoms, 72 k-points, bands at 33 k-points): 17 to 18 s each on 4 vCPUs (AMD EPYC), summing to 53 s.", "Together these used 14 vCPU-minutes."]}}